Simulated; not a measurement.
{"subject": "A step of wet etching: the B–O bond of B(OH)₂–OSi(OH)₃, attacked in water by HF₂⁻, with 3 further water molecules", "context": "The cluster is a free molecule that stands for one site of borosilicate glass, with no lattice to hold it. The etchant is met in buffered and dilute HF. Clusters and etchants are crossed systematically, so this needn't be a workable etch, and one step's rate isn't a film's etch rate.", "cluster_smiles": "O[Si](O)(O)[O:2][B:1](O)O", "etchant_smiles": "[F-:3].F", "numbered_atoms": "1 is the centre, 2 leaves it, and 3 or an atom like it attacks. Protons on N, O, S and halogens are free to move, so the names are of the starting forms.", "total_charge": -1, "method": {"search": "A learned potential (OrbMol-v2), with a correction for the solvent that we fitted to DFT, searched at random for the complexes, intermediates and saddles, with protons passing directly or by way of the other molecules. It kept only paths on which the named etchant breaks the named bond, though a water may bind the centre too, and which leave the cluster's other bonds whole. So an attack by another of the molecules, on another bond or on a capping group may be faster. Most of that search ran on a quicker network that we taught to copy the potential, which then refined the lowest. All structures are closed shells, so no path by way of radicals, or of the solid's own electrons and holes, was searched.", "structures_and_vibrations": "B3LYP-D4 in PySCF, in a C-PCM continuum of water with SMD's radii (but at least 2 Å for metals), then converged the lowest candidates, followed each saddle downhill to both its ends by relaxations in short steps, and gave the vibrations, by differences of its forces. Its basis is def2-SVP on H to F, and def2-TZVP on heavier atoms without the main groups' f functions, with diffuse functions on N, chalcogens and halogens. Every structure, vibration and energy here is from DFT or beyond. ", "energies": "Final energies are single points by PySCF, in the def2-TZVPD basis with density fitting, in SMD's continuum of water at 25 °C, with SMD18's radii for Br and I and at least 2 Å for each metal. Elements past Kr have def2's scalar-relativistic core potentials, and there is no other relativity, no spin–orbit coupling and no counterpoise correction. The second continuum is C-PCM, with 1.2 times the van der Waals radii (1.32 Å for H, and at least 2.4 Å for metals) and no surface tensions. The values in a vacuum are on the same structures. There most ions with two or more negative charges don't bind their last electrons, which only the basis holds in. CCSD(T) is a composite estimate of its basis limit in a vacuum, with ωB97M-V's solvation energy added: Hartree–Fock in quadruple zeta, MP2's correlation extrapolated from triple and quadruple zeta (both by PySCF), and Psi4's DLPNO-CCSD(T) less its local MP2 in triple zeta, with its normal cut-offs, but for a tight one on pairs and looser ones on triples. The bases are jun-cc-pV(n+d)Z for H, B to F and Al to Cl, cc-pwCVnZ for the d block, and aug-cc-pwCVnZ less its highest diffuse shell for the heavier p block, with core potentials from Cu on. The d block's outer cores and the heavier p block's d shells are correlated, and other cores are frozen. On 14 small reactions of ours, the local approximation was 0.014 eV (0.6% of their mean size) from canonical CCSD(T) on average, and at most 0.04 eV (3%), and bound every complex a little too weakly.", "charges_and_bond_orders": "Charges, Wiberg's bond orders (both in intrinsic atomic orbitals) and frontier levels are ωB97M-V's in SMD. Atoms are numbered by their lines in that point's own structure, and angles are in degrees.", "free_energies": "A free energy adds to each method's energy the zero-point and thermal terms of a rigid rotor and harmonic oscillator, with Grimme's free-rotor entropy for soft modes, at 1 mol/L. Each state is the lowest arrangement that was found for it, with no symmetry number or entropy of conformers, so values are for one bond. Changes of conformer and of hydrogen bonds, the moves of protons away from an intermediate's centre or within the reactants' and products' complexes, and a metal's uptake of water are all taken to be fast.", "barriers_and_rates": "The barrier is the largest rise in free energy along the path, from the separate reactants, their complex, or any intermediate that is reached before that rise's top. B3LYP-D4, with estimated thermal terms, judges which minima off the path are so reached. But where such a minimum seemed deep enough to raise the barrier, and its way in lay within about 30 kJ/mol of that top, ωB97M-V at 25 °C settles it for all methods. Every method's barrier is along the path that is lowest by ωB97M-V, which needn't be its own lowest. Rates are Eyring's, with no tunnelling or recrossing. The continuum is that of pure water at 25 °C at every temperature, which is a rough stand-in for a hot or concentrated bath, and its own entropy is counted in the energy. Bringing molecules together costs a gas's entropy here, so a barrier from the separate reactants probably grows too fast with temperature, by roughly 15 kJ/mol in 100 K, and these rates give no reliable activation energy."}, "known_errors": "These calculations missed their check against measurements, in every method. On 31 measured rates of molecules in water, ωB97M-V's barriers are 13 kJ/mol (17%) off on average, which is over a hundredfold in rate. It orders 49 of 53 clearly different pairs of molecules' rates rightly, but its differences are about as far off as the measured ones are large. Against 19 etch rates of Si, Ge and their compounds, each taken as one site's barrier, it's 27 kJ/mol (30%) off, and orders only 16 of 21 clear pairs rightly, so it doesn't predict selectivities. Its 22 activation energies are 30 kJ/mol (51%) too low on average. No molecule tested an oxidation, fluoride's attack on Si, or any bond of Si or Ge but Si–O, and nothing tested HfO₂, ZrO₂, a low-k film or any III–V compound but AlN. For four reactions of fluoroborates, ωB97M-V's barriers are 16 kJ/mol (17%) off on average. In our own tests, three new searches in place of the one, with an earlier and less thorough way of following them up, moved 102 barriers by 4 kJ/mol (6%) on average, 13 of them by over 10, and by at most 26. Converging and vibrating the structures again in a triple-zeta basis on every atom moved 21 smaller cases' barriers by 1.2 kJ/mol (1.4%) on average, and by at most 4. The forces leave out the grid's response. Adding it, on a finer grid, moved 34 structures' free energies by 0.3 kJ/mol on average (0.4% of a typical barrier), and by at most 3.", "separate_reactants": {"about": "The zero of every level is the cluster alone at 1 mol/L, and the etchant together with its waters at 1 mol/L, each in the continuum. The etchant's waters are arranged as in a further search, for forms with fewer hydrogen bonds, whose softer vibrations lower the free energy. ", "cluster": {"centre": "B2", "centre's_charge": 0.99, "centre's_neighbours": [{"atoms": "B2–O4", "group": "O(Si), which leaves", "length_ang": 1.375, "bond_order": 0.94, "charge": -0.89, "hydrogen_bonds_accepted": 0}, {"atoms": "B2–O1", "group": "OH", "length_ang": 1.367, "bond_order": 1.01, "charge": -0.75, "hydrogen_bonds_accepted": 0, "angle_from_the_leaving_atom": 121}, {"atoms": "B2–O3", "group": "OH", "length_ang": 1.369, "bond_order": 1.0, "charge": -0.75, "hydrogen_bonds_accepted": 0, "angle_from_the_leaving_atom": 119}], "highest_filled_eV": -11.565, "lowest_empty_eV": 0.49}, "etchant_with_its_waters": {"molecules": "HF₂⁻ + 3 H₂O", "highest_filled_eV": -11.33, "imaginary_modes_counted_as_real_per_cm": ["52i"]}}, "mechanism": "associative: the centre takes a new group, and the bond breaks afterwards", "lowest_path_found": [{"point": "the reactants' complex", "molecules": "BSiH₅O₆ + HF₂⁻ + 3 H₂O", "free_energy_at_25_C_kJ_per_mol": {"ωB97M-V": 11.4, "PBE0-D3(BJ)": 4.2, "r²SCAN-D4": -0.8, "LC-ωPBE-D3(BJ)": 16.4, "CCSD(T)": 15.7, "ωB97M-V in C-PCM": 2.8}, "energy_without_thermal_terms_by_ωB97M-V_kJ_per_mol": -66.9, "centre": "B6", "centre's_charge": 0.96, "centre's_neighbours": [{"atoms": "B6–O5", "group": "O(Si), which leaves", "length_ang": 1.369, "bond_order": 0.96, "charge": -0.88, "hydrogen_bonds_accepted": 0}, {"atoms": "B6–O7", "group": "OH", "length_ang": 1.382, "bond_order": 0.96, "charge": -0.72, "hydrogen_bonds_accepted": 1, "angle_from_the_leaving_atom": 119}, {"atoms": "B6–O8", "group": "OH", "length_ang": 1.362, "bond_order": 1.04, "charge": -0.76, "hydrogen_bonds_accepted": 0, "angle_from_the_leaving_atom": 121}]}, {"point": "saddle 1", "what": "Between the two ends of its descents, B6–F9 forms and H17 moves from F10 to O7.", "unstable_mode_per_cm": "252i", "that_mode_mostly_changes": ["B6–F9"], "free_energy_at_25_C_kJ_per_mol": {"ωB97M-V": 43.8, "PBE0-D3(BJ)": 44.5, "r²SCAN-D4": 33.4, "LC-ωPBE-D3(BJ)": 51.2, "CCSD(T)": 52.2, "ωB97M-V in C-PCM": 40.6}, "energy_without_thermal_terms_by_ωB97M-V_kJ_per_mol": -29.8, "centre": "B6", "centre's_charge": 0.92, "centre's_neighbours": [{"atoms": "B6–O5", "group": "O(Si), which leaves", "length_ang": 1.396, "bond_order": 0.91, "charge": -0.88, "hydrogen_bonds_accepted": 0}, {"atoms": "B6–O7", "group": "OH", "length_ang": 1.404, "bond_order": 0.88, "charge": -0.69, "hydrogen_bonds_accepted": 1, "angle_from_the_leaving_atom": 117}, {"atoms": "B6–O8", "group": "OH", "length_ang": 1.387, "bond_order": 0.96, "charge": -0.76, "hydrogen_bonds_accepted": 0, "angle_from_the_leaving_atom": 120}, {"atoms": "B6–F9", "group": "F", "length_ang": 1.982, "bond_order": 0.25, "charge": -0.59, "hydrogen_bonds_accepted": 3, "angle_from_the_leaving_atom": 98}], "other_changing_bonds": [{"atoms": "O7–H17", "length_ang": 1.376, "bond_order": 0.27}, {"atoms": "F10–H17", "length_ang": 1.025, "bond_order": 0.54}], "other_imaginary_modes_counted_as_real_per_cm": ["25i"]}, {"point": "intermediate 1", "what": "an adduct", "molecules": "BSiH₆O₆F + F⁻ + 3 H₂O", "free_energy_at_25_C_kJ_per_mol": {"ωB97M-V": 14.0, "PBE0-D3(BJ)": 13.0, "r²SCAN-D4": 1.9, "LC-ωPBE-D3(BJ)": 19.9, "CCSD(T)": 21.3, "ωB97M-V in C-PCM": 10.4}, "energy_without_thermal_terms_by_ωB97M-V_kJ_per_mol": -79.4, "centre": "B6", "centre's_charge": 0.95, "centre's_neighbours": [{"atoms": "B6–O5", "group": "O(Si), which leaves", "length_ang": 1.45, "bond_order": 0.78, "charge": -0.9, "hydrogen_bonds_accepted": 1}, {"atoms": "B6–O7", "group": "OH", "length_ang": 1.427, "bond_order": 0.87, "charge": -0.8, "hydrogen_bonds_accepted": 0, "angle_from_the_leaving_atom": 112}, {"atoms": "B6–O8", "group": "OH₂", "length_ang": 1.55, "bond_order": 0.6, "charge": -0.65, "hydrogen_bonds_accepted": 0, "angle_from_the_leaving_atom": 110}, {"atoms": "B6–F9", "group": "F", "length_ang": 1.423, "bond_order": 0.71, "charge": -0.52, "hydrogen_bonds_accepted": 0, "angle_from_the_leaving_atom": 109}]}, {"point": "saddle 2", "what": "Between the two ends of its descents, H23 moves from O8 to O12.", "unstable_mode_per_cm": "452i", "that_mode_mostly_changes": ["O12–H23", "O8–H23"], "free_energy_at_25_C_kJ_per_mol": {"ωB97M-V": 25.5, "PBE0-D3(BJ)": 20.6, "r²SCAN-D4": 8.0, "LC-ωPBE-D3(BJ)": 27.9, "CCSD(T)": 36.2, "ωB97M-V in C-PCM": 20.6}, "energy_without_thermal_terms_by_ωB97M-V_kJ_per_mol": -63.0, "centre": "B6", "centre's_charge": 0.95, "centre's_neighbours": [{"atoms": "B6–O5", "group": "O(Si), which leaves", "length_ang": 1.442, "bond_order": 0.8, "charge": -0.91, "hydrogen_bonds_accepted": 0}, {"atoms": "B6–O7", "group": "OH", "length_ang": 1.444, "bond_order": 0.82, "charge": -0.8, "hydrogen_bonds_accepted": 1, "angle_from_the_leaving_atom": 116}, {"atoms": "B6–O8", "group": "OH₂", "length_ang": 1.539, "bond_order": 0.63, "charge": -0.66, "hydrogen_bonds_accepted": 0, "angle_from_the_leaving_atom": 104}, {"atoms": "B6–F9", "group": "F", "length_ang": 1.422, "bond_order": 0.72, "charge": -0.52, "hydrogen_bonds_accepted": 0, "angle_from_the_leaving_atom": 111}], "other_changing_bonds": [{"atoms": "O8–H23", "length_ang": 1.161, "bond_order": 0.46}, {"atoms": "O12–H23", "length_ang": 1.264, "bond_order": 0.37}]}, {"point": "intermediate 2", "what": "an adduct", "molecules": "BSiH₅O₆F⁻ + F⁻ + H₃O⁺ + 2 H₂O", "free_energy_at_25_C_kJ_per_mol": {"ωB97M-V": 17.2, "PBE0-D3(BJ)": 11.4, "r²SCAN-D4": 3.1, "LC-ωPBE-D3(BJ)": 18.6, "CCSD(T)": 26.0, "ωB97M-V in C-PCM": 10.7}, "energy_without_thermal_terms_by_ωB97M-V_kJ_per_mol": -66.3, "centre": "B6", "centre's_charge": 0.94, "centre's_neighbours": [{"atoms": "B6–O5", "group": "O(Si), which leaves", "length_ang": 1.457, "bond_order": 0.77, "charge": -0.92, "hydrogen_bonds_accepted": 0}, {"atoms": "B6–O7", "group": "OH", "length_ang": 1.47, "bond_order": 0.77, "charge": -0.79, "hydrogen_bonds_accepted": 1, "angle_from_the_leaving_atom": 114}, {"atoms": "B6–O8", "group": "OH", "length_ang": 1.474, "bond_order": 0.76, "charge": -0.76, "hydrogen_bonds_accepted": 1, "angle_from_the_leaving_atom": 107}, {"atoms": "B6–F9", "group": "F", "length_ang": 1.442, "bond_order": 0.68, "charge": -0.54, "hydrogen_bonds_accepted": 0, "angle_from_the_leaving_atom": 109}]}, {"point": "saddle 3", "what": "Between the two ends of its descents, B6–O5 breaks and H19 moves from F10 to O5.", "unstable_mode_per_cm": "186i", "that_mode_mostly_changes": ["O5–B6"], "free_energy_at_25_C_kJ_per_mol": {"ωB97M-V": 42.8, "PBE0-D3(BJ)": 41.8, "r²SCAN-D4": 30.6, "LC-ωPBE-D3(BJ)": 52.1, "CCSD(T)": 50.0, "ωB97M-V in C-PCM": 35.7}, "energy_without_thermal_terms_by_ωB97M-V_kJ_per_mol": -38.4, "centre": "B6", "centre's_charge": 0.99, "centre's_neighbours": [{"atoms": "B6–O5", "group": "OH(Si), which leaves", "length_ang": 2.015, "bond_order": 0.26, "charge": -0.86, "hydrogen_bonds_accepted": 0}, {"atoms": "B6–O7", "group": "OH", "length_ang": 1.38, "bond_order": 0.95, "charge": -0.76, "hydrogen_bonds_accepted": 1, "angle_from_the_leaving_atom": 102}, {"atoms": "B6–O8", "group": "OH", "length_ang": 1.384, "bond_order": 0.96, "charge": -0.77, "hydrogen_bonds_accepted": 0, "angle_from_the_leaving_atom": 100}, {"atoms": "B6–F9", "group": "F", "length_ang": 1.378, "bond_order": 0.78, "charge": -0.47, "hydrogen_bonds_accepted": 0, "angle_from_the_leaving_atom": 96}], "other_changing_bonds": [{"atoms": "O5–H19", "length_ang": 1.026, "bond_order": 0.64}, {"atoms": "F10–H19", "length_ang": 1.458, "bond_order": 0.18}], "other_imaginary_modes_counted_as_real_per_cm": ["18i"]}, {"point": "the products' complex", "molecules": "SiH₄O₄ + BH₂O₂F + F⁻ + 3 H₂O", "free_energy_at_25_C_kJ_per_mol": {"ωB97M-V": 19.2, "PBE0-D3(BJ)": 14.9, "r²SCAN-D4": 5.9, "LC-ωPBE-D3(BJ)": 28.4, "CCSD(T)": 21.5, "ωB97M-V in C-PCM": 16.3}, "energy_without_thermal_terms_by_ωB97M-V_kJ_per_mol": -68.3, "centre": "B6", "centre's_charge": 1.06, "centre's_neighbours": [{"atoms": "B6–O5", "group": "OH(Si), which leaves", "length_ang": 4.268, "bond_order": 0, "charge": -0.95, "hydrogen_bonds_accepted": 0}, {"atoms": "B6–O7", "group": "OH", "length_ang": 1.35, "bond_order": 1.06, "charge": -0.77, "hydrogen_bonds_accepted": 0}, {"atoms": "B6–O8", "group": "OH", "length_ang": 1.357, "bond_order": 1.02, "charge": -0.76, "hydrogen_bonds_accepted": 1}, {"atoms": "B6–F10", "group": "F", "length_ang": 1.361, "bond_order": 0.81, "charge": -0.47, "hydrogen_bonds_accepted": 0}]}], "barrier": {"at_25_C_kJ_per_mol": {"ωB97M-V": 43.8, "PBE0-D3(BJ)": 44.5, "r²SCAN-D4": 34.2, "LC-ωPBE-D3(BJ)": 52.1, "CCSD(T)": 52.2, "ωB97M-V in C-PCM": 40.6}, "range_over_the_methods_kJ_per_mol": 18.0, "that_range_as_percent_of_ωB97M-V's_barrier": 41, "by_ωB97M-V_it_runs": "from the separate reactants to saddle 1", "its_parts_by_ωB97M-V_kJ_per_mol": {"energy_in_a_vacuum": -98.7, "the_continuum": 68.8, "zero_point_energy": 10.7, "thermal_enthalpy": -5.8, "minus_T_times_entropy": 68.8}, "the_same_rise_by_the_structures'_B3LYP-D4_kJ_per_mol": 43.5}, "rates": [{"celsius": 25, "barrier_by_ωB97M-V_kJ_per_mol": 43.8, "log10_of_the_rate_per_second_with_1_mol_per_L_of_etchant": {"ωB97M-V": 5.1, "PBE0-D3(BJ)": 5.0, "r²SCAN-D4": 6.8, "LC-ωPBE-D3(BJ)": 3.7, "CCSD(T)": 3.6, "ωB97M-V in C-PCM": 5.7}, "log10_of_the_dilute_rate_constant_from_the_separate_reactants_by_ωB97M-V_L_per_mol_s": 5.1}, {"celsius": 80, "barrier_by_ωB97M-V_kJ_per_mol": 56.0, "log10_of_the_rate_per_second_with_1_mol_per_L_of_etchant": {"ωB97M-V": 4.6, "PBE0-D3(BJ)": 4.5, "r²SCAN-D4": 6.1, "LC-ωPBE-D3(BJ)": 3.3, "CCSD(T)": 3.3, "ωB97M-V in C-PCM": 5.1}}], "another_path": {"mechanism": "associative: the centre takes a new group, and the bond breaks afterwards", "points": ["the reactants' complex", {"point": "saddle 4", "what": "Between the two ends of its descents, B6–F10 forms and H25 moves from O13 to F9.", "unstable_mode_per_cm": "260i", "that_mode_mostly_changes": ["B6–F10"], "free_energy_at_25_C_kJ_per_mol": {"ωB97M-V": 47.6, "PBE0-D3(BJ)": 45.6, "r²SCAN-D4": 33.6, "LC-ωPBE-D3(BJ)": 55.0, "CCSD(T)": 58.7, "ωB97M-V in C-PCM": 46.2}, "energy_without_thermal_terms_by_ωB97M-V_kJ_per_mol": -37.6, "centre": "B6", "centre's_charge": 0.92, "centre's_neighbours": [{"atoms": "B6–O5", "group": "O(Si), which leaves", "length_ang": 1.407, "bond_order": 0.87, "charge": -0.9, "hydrogen_bonds_accepted": 0}, {"atoms": "B6–O7", "group": "OH", "length_ang": 1.4, "bond_order": 0.92, "charge": -0.78, "hydrogen_bonds_accepted": 0, "angle_from_the_leaving_atom": 116}, {"atoms": "B6–O8", "group": "OH", "length_ang": 1.392, "bond_order": 0.95, "charge": -0.79, "hydrogen_bonds_accepted": 0, "angle_from_the_leaving_atom": 118}, {"atoms": "B6–F10", "group": "F", "length_ang": 1.944, "bond_order": 0.28, "charge": -0.61, "hydrogen_bonds_accepted": 2, "angle_from_the_leaving_atom": 99}], "other_changing_bonds": [{"atoms": "F9–H25", "length_ang": 1.096, "bond_order": 0.45}, {"atoms": "O13–H25", "length_ang": 1.265, "bond_order": 0.37}]}, "intermediate 2", "saddle 3", "the products' complex"], "barrier_at_25_C_kJ_per_mol": {"ωB97M-V": 47.6, "PBE0-D3(BJ)": 45.6, "r²SCAN-D4": 34.4, "LC-ωPBE-D3(BJ)": 55.0, "CCSD(T)": 58.7, "ωB97M-V in C-PCM": 46.2}}, "net_reaction": {"about": "That bond's reaction with the neutral reagent, between separate molecules in the continuum with no explicit water, each at 1 mol/L but for water, which is pure. Against eight measured equilibria, ωB97M-V's net reactions are 28 kJ/mol (109%) too favourable for the four in which HF replaces a borate's OH, and 6 (47%) off on average for the rest. Against the NBS tables (Wagman et al., J. Phys. Chem. Ref. Data 11, Suppl. 2, 1982), ωB97M-V in SMD hydrates a lone HF 14 kJ/mol (43%) too weakly, and a water 4 kJ/mol (16%) too strongly, which by itself makes the side with HF too high.", "smiles": "F + OB(O)O[Si](O)(O)O >> OB(O)F + O[Si](O)(O)O", "free_energy_at_25_C_kJ_per_mol": {"ωB97M-V": -24.8, "PBE0-D3(BJ)": -24.6, "r²SCAN-D4": -27.4, "LC-ωPBE-D3(BJ)": -23.5, "CCSD(T)": -23.3, "ωB97M-V in C-PCM": -20.8}, "energy_without_thermal_terms_by_ωB97M-V_kJ_per_mol": -15.8}, "other_saddles_or_held_points": {"about": "These are the structures' own B3LYP-D4 energies, with no thermal terms, above the reactants' complex. None is on the paths above.", "list": [{"between": ["intermediate 1", "an adduct"], "is_a_saddle": true, "energy_kJ_per_mol": 39.5, "changing_bonds_ang": ["O–H 1.23", "O–H 1.56", "O–H 1.03", "O–H 1.19"]}]}, "starts_in_the_search": 9685, "series": ["B–OSi(OH)₃, with OH or F on the centre, in which what changes is the number of F groups on the centre", "B(OH)₂ bound to a bridge, in which what changes is the group that leaves", "B(OH)₂–OSi(OH)₃ with each etchant"], "structures_ang": {"the separate cluster": ["O 2.422 1.452 0.560", "B 1.533 0.458 0.258", "O 1.956 -0.838 0.142", "O 0.203 0.745 0.060", "Si -1.135 -0.137 -0.262", "O -1.400 -1.011 1.094", "O -0.992 -1.056 -1.603", "O -2.360 0.864 -0.652", "H 2.009 2.328 0.617", "H 2.907 -0.954 0.293", "H -2.158 -1.614 1.121", "H -0.351 -1.783 -1.606", "H -2.633 1.546 -0.021"], "the reactants' complex": ["O -0.657 -1.232 -2.617", "Si -0.778 -0.312 -1.281", "O -1.412 1.091 -1.803", "O -1.693 -1.067 -0.158", "O 0.685 0.008 -0.595", "B 1.685 -0.637 0.081", "O 1.858 -1.995 -0.100", "O 2.523 0.034 0.920", "F 1.746 2.538 1.415", "F -0.444 2.295 2.076", "O -2.086 2.875 0.079", "O -1.114 -0.268 2.338", "O 0.808 -3.470 -2.209", "H -0.162 -2.089 -2.545", "H -0.876 0.690 2.283", "H -1.538 -0.800 0.790", "H 1.299 -3.065 -1.460", "H 2.273 0.979 1.053", "H 2.584 -2.364 0.425", "H -1.476 2.711 0.841", "H -1.910 3.789 -0.194", "H -1.850 -0.313 2.966", "H 1.473 -3.608 -2.902", "H -1.663 1.775 -1.124", "H 0.726 2.435 1.725"], "saddle 1": ["O 3.583 0.643 1.332", "Si 1.958 0.818 1.334", "O 1.583 1.954 0.223", "O 1.539 1.256 2.854", "O 1.221 -0.572 0.897", "B -0.005 -0.913 0.323", "O -1.164 -0.517 1.009", "O -0.109 -2.073 -0.430", "F -0.011 0.428 -1.137", "F -1.201 1.061 2.817", "O 2.024 -0.508 -2.606", "O -3.437 -0.899 -0.296", "O -2.275 0.291 -2.441", "H 4.011 0.249 2.107", "H 0.940 1.589 -0.440", "H 0.576 1.277 3.035", "H -1.220 0.391 2.041", "H 0.724 -2.296 -0.870", "H -2.032 -0.725 0.554", "H 1.272 -0.158 -2.073", "H 2.756 -0.570 -1.976", "H -3.616 -1.827 -0.509", "H -3.127 -0.489 -1.145", "H -2.590 1.190 -2.618", "H -1.399 0.402 -1.984"], "intermediate 1": ["O 0.174 -1.497 1.759", "Si 0.139 -1.860 0.164", "O -1.385 -2.115 -0.372", "O 0.988 -3.259 0.079", "O 0.872 -0.677 -0.684", "B 0.493 0.215 -1.762", "O -0.090 -0.488 -2.859", "O -0.519 1.268 -1.243", "F 1.627 0.993 -2.131", "F -2.549 0.208 -0.347", "O 0.303 2.375 0.978", "O 2.576 0.779 1.007", "O -1.565 0.621 2.054", "H -0.422 -0.755 2.025", "H -1.949 -1.294 -0.414", "H 1.245 -3.587 -0.794", "H -0.321 0.109 -3.584", "H -0.165 1.769 -0.433", "H -1.413 0.844 -0.927", "H -0.331 1.865 1.532", "H 1.166 1.912 1.094", "H 2.099 0.215 0.358", "H 3.321 1.155 0.515", "H -2.211 0.703 2.771", "H -2.084 0.502 1.215"], "saddle 2": ["O -1.945 1.210 1.834", "Si -1.431 0.508 0.443", "O -2.418 1.036 -0.775", "O -1.537 -1.109 0.607", "O 0.032 1.009 -0.013", "B 1.395 0.779 0.399", "O 1.590 -0.314 1.322", "O 2.154 0.539 -0.918", "F 1.957 1.951 0.976", "F 0.532 -2.445 0.026", "O -1.270 -0.156 -3.083", "O 1.046 -1.243 -2.128", "O 0.023 0.230 3.521", "H -1.371 0.957 2.598", "H -3.366 0.845 -0.715", "H -1.071 0.520 -3.749", "H 1.284 -1.164 0.928", "H 3.082 0.296 -0.769", "H 0.197 -0.869 -2.484", "H 0.798 -1.820 -1.330", "H -1.731 0.328 -2.363", "H -0.748 -1.684 0.355", "H 1.652 -0.298 -1.547", "H 0.483 0.886 4.066", "H 0.662 0.006 2.797"], "intermediate 2": ["O -1.926 0.976 1.862", "Si -1.330 0.270 0.511", "O -2.367 0.615 -0.734", "O -1.266 -1.337 0.803", "O 0.069 0.891 0.016", "B 1.456 0.787 0.450", "O 1.653 -0.044 1.646", "O 2.227 0.303 -0.709", "F 1.919 2.099 0.826", "F -0.099 -2.858 -0.961", "O -1.152 0.184 -3.198", "O 0.919 -1.237 -2.328", "O 0.075 0.772 3.703", "H -1.302 0.966 2.632", "H -3.275 0.279 -0.682", "H -0.902 1.043 -3.573", "H 1.448 -0.973 1.469", "H 3.127 0.045 -0.467", "H 0.174 -0.670 -2.693", "H 0.429 -2.045 -1.673", "H -1.644 0.398 -2.371", "H -0.833 -1.933 0.134", "H 1.461 -0.639 -1.706", "H 0.404 1.624 4.028", "H 0.735 0.484 3.018"], "saddle 3": ["O 3.248 -0.384 -0.812", "Si 1.979 0.421 -0.151", "O 1.633 1.706 -1.095", "O 2.516 0.831 1.330", "O 0.658 -0.551 -0.033", "B -0.399 -1.402 -1.522", "O -1.511 -0.587 -1.577", "O -0.525 -2.686 -1.020", "F 0.540 -1.176 -2.505", "F -0.765 -0.600 2.002", "O -0.948 2.089 -1.704", "O 0.612 1.247 3.181", "O -2.982 -0.783 0.667", "H 3.236 -0.524 -1.770", "H 0.678 1.896 -1.303", "H 1.848 1.056 2.033", "H -2.133 -0.726 -0.813", "H 0.301 -3.189 -1.053", "H 0.094 -0.583 0.824", "H -1.439 2.529 -0.993", "H -1.231 1.142 -1.667", "H -0.012 0.567 2.800", "H 0.155 2.097 3.091", "H -3.374 -1.654 0.833", "H -2.178 -0.737 1.257"], "the products' complex": ["O -1.134 1.141 2.474", "Si 0.143 0.695 1.555", "O -0.125 -0.798 0.904", "O 1.437 0.614 2.538", "O 0.463 1.770 0.362", "B 1.323 -1.613 -2.094", "O 0.055 -1.506 -2.547", "O 1.770 -1.525 -0.816", "F -1.892 -0.824 -0.929", "F 2.276 -1.848 -3.037", "O -3.333 0.443 0.972", "O 3.570 -0.235 1.044", "O -1.237 1.614 -1.745", "H -2.008 0.963 2.043", "H -0.869 -0.865 0.231", "H 2.275 0.329 2.093", "H -0.659 -1.295 -1.888", "H 1.062 -1.320 -0.147", "H -1.582 0.714 -1.523", "H -2.919 -0.041 0.217", "H -3.770 1.208 0.568", "H 4.147 -0.877 1.486", "H 3.148 -0.735 0.316", "H -0.143 1.783 -0.425", "H -1.995 2.209 -1.650"], "saddle 4": ["O -1.430 -1.379 -1.441", "Si 0.047 -1.916 -0.977", "O 1.260 -1.388 -1.925", "O 0.148 -3.546 -1.158", "O 0.292 -1.418 0.552", "B -0.509 -1.154 1.678", "O -1.208 -2.247 2.203", "O -0.073 -0.176 2.567", "F -0.672 2.265 -2.020", "F -1.976 -0.225 0.802", "O 1.375 1.782 1.138", "O 1.766 1.250 -1.551", "O -1.193 2.123 0.277", "H -1.852 -0.879 -0.691", "H 1.504 -0.432 -1.838", "H -0.574 -4.084 -0.801", "H -1.645 -2.031 3.039", "H 0.494 0.488 2.124", "H 1.689 1.606 0.219", "H 1.940 2.485 1.490", "H -0.297 2.140 0.699", "H 0.931 1.683 -1.851", "H 2.480 1.659 -2.064", "H -1.547 1.199 0.490", "H -0.950 2.195 -0.962"]}, "run_times": ["search by a learned potential (OrbMol-v2) plus a model of solvation (25 atoms): 562 s on 32 vCPUs (Intel Xeon).", "convergence of saddles, with the descents to their ends, by B3LYP-D4 in C-PCM water, in PySCF, 6 runs (25 atoms): 259 to 907 s each on 8 vCPUs (AMD EPYC, Intel Xeon).", "relaxation of the lowest candidates by B3LYP-D4 in C-PCM water, in PySCF, 5 runs (25 atoms): 40 to 553 s each on 8 vCPUs (AMD EPYC, Intel Xeon).", "vibrations by B3LYP-D4 in C-PCM water, in PySCF, 9 runs (13 to 25 atoms): 165 to 926 s each on 16 vCPUs (AMD EPYC).", "search by a learned potential (OrbMol-v2) plus a model of solvation, 2 runs (12 to 13 atoms): 172 to 333 s each on 16 vCPUs (AMD EPYC).", "relaxation of the lowest candidates by B3LYP-D4 in C-PCM water, in PySCF, 5 runs (2 to 13 atoms): 12 to 233 s each on 4 vCPUs (AMD EPYC).", "vibrations by B3LYP-D4 in C-PCM water, in PySCF, 4 runs (2 to 12 atoms): 7 to 189 s each on 4 vCPUs (AMD EPYC).", "search by a learned potential (OrbMol-v2) plus a model of solvation, 3 runs (2 to 9 atoms): 11 to 208 s each on 4 vCPUs (AMD EPYC).", "def2-TZVPD single points in PySCF, in four functionals in SMD water, and in ωB97M-V also in C-PCM and a vacuum, 13 runs (2 to 25 atoms): 11 to 1,184 s each on 4 vCPUs (AMD EPYC, Intel Xeon)."]}